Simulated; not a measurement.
{"formula": "Sc3Co2Zn", "space_group": "P4/mmm", "property": "phonon-limited electrical resistivity", "method": {"name": "An attempt at harmonic phonons and their coupling to each spin's electrons by linear response in PBEsol, without spin–orbit coupling, and then at the Boltzmann equation with the spins held as they came out, whose result our own script scales to the converged plasma energies", "program": "dft"}, "notes": ["Magnons and disorder of the spins are left out. They add to the resistivity and mix the two spins' currents, the more so the nearer the ordering temperature is, which isn't calculated here.", "These numbers are for spins that are held in order, which can itself make directions differ. If the real crystal orders only below 300 K, or not at all, then at 300 K its current isn't polarised, and any disordered moments may scatter more than the phonons do.", "It's in PBEsol since we don't run r²SCAN's linear response on magnets.", "The remaining notes are on the crystal's structure and ground state.", "r²SCAN can give a metal moments that are too large, or that the real one lacks, and can choose the wrong order."], "caution": "Some of these results are doubtful; see the notes after them.", "values": {"resistivity_300K_microohm_cm": null}, "structure": {"cell": {"a": 3.184, "c": 9.831}, "sites": [["Sc", "1a", 0, 0, 0], ["Sc", "2g", 0, 0, 0.3143], ["Co", "2h", 0.5, 0.5, 0.163], ["Zn", "1d", 0.5, 0.5, 0.5]], "relaxed_in": "r²SCAN", "starting_structure": "a calculated one from the Open Quantum Materials Database"}, "ground_state": {"method": "r²SCAN", "program": "dft", "energy_above_hull_meV_per_atom": 0, "magnetic_order": "antiferromagnetic"}, "notes_on_the_results": {"notes": ["No value is given. PBEsol loses or turns 69% of its moments, so the response would be of another state than the ground state's. Either state may be the real one.", "The run's numbers follow all the same. They may be far off.", "The DFT code relaxed the crystal again in PBEsol, starting from the ground state's magnetic order, where its volume is 5.4% smaller and its cell's proportions change by 2%. The moments within its atoms' spheres are 71% below the ground state's. Linear response gave its harmonic phonons and their coupling to each spin's electrons, on a mesh that stands for a supercell 12 Å wide.", "With the spins held as they came out, the Boltzmann equation gives a perfect crystal 16.9 μΩ cm from phonons at 300 K, as the inverse of its mean conductivity. It is 14.9 in the plane of a and b, and 23.3 along c. The mean free path, weighted by the current, is 9.98 nm.", "Carriers, in PBEsol: those of each spin have a plasma energy of 2.70 eV and 0.25 states per eV per atom, with λ = 0.21 and λ_tr = 0.23. λ_tr counts each collision by how much it turns the current.", "The two spins conduct alike along every direction, so the current isn't polarised.", "By Drude's formula, the resistivity is scaled from the plasma energies on the Fermi surface's mesh to the converged ones. On half as many points along each axis of that mesh, it differs by up to 6%. For a spin that carries much of the current, the density of states on the mesh for the Fermi surface is 6% below the converged one, so λ is probably about as much too low. The phonons' own mesh wasn't refined. At q = (0, 0, 0.25), q = (0.5, 0, 0.25) and q = (0.5, 0.5, 0.25) in the reciprocal axes of the cell that is given, where a distortion would double the magnetic cell, the phonons are merely interpolated, so an instability there could be missed."], "on_the_method": {"known_error": "It leaves out magnons and disorder of the spins, and in our tests it gave 0.24 to 0.79 times the measured resistivities of seven magnets that are ordered at 300 K, and Fe's current a polarisation of 21%, against 77% measured in a film (arXiv:2412.20531). Those runs had passed the checks that this one failed."}}, "run_times": {"this_property": ["PBEsol single point, 2 runs (12 atoms, spin-polarised): 13 s (50 k-points) and 38 s (484 k-points) on 4 vCPUs (Intel Xeon).", "PBEsol relaxation (12 atoms, 196 k-points, spin-polarised, 7 steps): 13 s on 16 vCPUs (Intel Xeon).", "PBEsol DFPT electron–phonon coupling with its ground state and Boltzmann resistivity (12 atoms, 432 k-points, 16-point q-mesh, 8,192-point fine k- and q-mesh, spin-polarised): 1.7 h on 60 vCPUs (Intel Xeon).", "Together these used 100 vCPU-hours."]}}